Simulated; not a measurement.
{"title": "Dissociative adsorption, on bare Al(111): HfCl₄ dissociates at its bond to Cl", "sort": "dissociative adsorption", "process": "Steps of this sort occur in chemical vapour and atomic layer deposition. These molecules and this surface are one of many combinations that were calculated for comparison, and need not be a working process.", "equation": "HfCl₄ → HfCl₃* + Cl*", "notation": "A star marks what is bound to the surface.", "surface": "bare Al(111)", "molecules": ["HfCl₄, hafnium tetrachloride"], "series": [{"series": "on several surfaces: HfCl₄ dissociates at its bond to Cl", "what_changes": "the surface", "here": "bare Al(111)"}, {"series": "on bare Al(111): MCl₄ dissociates at its bond to Cl", "what_changes": "the central atom M", "here": "Hf"}, {"series": "on bare Al(111): HfL₄ dissociates at its bond to L", "what_changes": "the ligand L", "here": "Cl"}], "method": {"slab": "The slab was cut from the bulk crystal, with 4 atomic layers. The lowest 2 are held at the bulk's places. The cell has r²SCAN+rVV10's own lattice constants. For this record DFT relaxed all but the 32 held atoms of the slab's 64 (Al₆₄), in a periodic cell of 11.28 by 11.28 Å at 120° (1.10 nm²) that is 27.5 Å high.", "dft": "Plane-wave PAW DFT in our DFT code, with a cutoff of 510 eV (around which the plane waves fade out), a 3×3 mesh of k-points centred on Γ, Gaussian smearing of 0.2 eV and a dipole correction. Each gas is one molecule in a box, at the same cutoff. Structures were converged on r²SCAN+rVV10's own forces, to 0.03 eV/Å unless a doubt says otherwise, by our optimiser, in which a learned potential only chooses the next point. Each energy is then a single point with a search for lower electronic states, magnetic ones included. The values in rev-vdW-DF2 and RPBE are such single points on r²SCAN+rVV10's structures, and not those methods' own minima or saddles. RPBE has no dispersion term, so can put a state that dispersion binds, as it does a large adsorbed molecule, far too high.", "search": "Paths were searched with the potential PET-MAD (PET-MAD-S 1.6, learned from r²SCAN without spin), with D3(BJ) added. From 6 choices of reacting atoms it relaxed 193 poses with the bonds half made, tried to climb from 32 of them to saddles, and drove the bonds from 20 other starts, and found 32 paths, repeats included. The choices were of these sorts: over one Al atom; with the molecule's Hf brought to an Al atom bonded to nine Al, and its Cl to an Al atom bonded to nine Al; with only the ligand brought to an Al atom bonded to nine Al. A second learned potential made 166 further searches for saddles and relaxed 200 poses of the adsorbed gas. 7 of the lowest paths were then tried in DFT. The record gives one that runs downhill from the gas if there is one, and otherwise the lowest, preferring those without side reactions. Each saddle has a negative curvature in DFT, and was followed down on both sides. A lower path, or another reaction altogether, may exist. Any barrier between the gas and the path's start wasn't searched for in DFT.", "zero_point_terms": "They are harmonic, from the vibrations of 6 atoms at and around the reacting bonds, with all the others held. Each is for r²SCAN+rVV10's own states, and needn't suit a method whose value is between others.", "warnings": "The optimiser's points go through the program's interface for dynamics, which can warn of a trajectory's energy whenever the search jumps to an unrelated structure. A real change of electronic state at a given structure shows against its single point, and is then listed as a doubt."}, "known_errors": ["This sort of step missed our check against measurements. Against 10 barriers from the gas to the dissociation of H₂, CH₄ and NH₃ on elemental metals, derived from experiments, r²SCAN+rVV10 was off by 0.34 eV on average (55% of their mean size), and too low in 9. Of 24 differences over 0.3 eV between those cases, r²SCAN+rVV10 had the right sign in 24, and was off by 0.26 eV (35%) on average. Most of the references are for a rigid face, where ours relaxes. That of H₂ on Ru is on the way in from the gas, where ours is a later saddle. No precursor was checked.", "In 97 random steps of this kind, searched with one potential, a second search with twice the tries found a path more than 0.1 eV lower, or one with no barrier, in 16, where barriers averaged 0.9 eV. Three slower ones hadn't ended, and neither search can find a mechanism that wasn't among its routes.", "On our structures, mostly of non-metals, VASP's single points repeated 133 of r²SCAN+rVV10's barriers to 0.008 eV on average (1% of their mean size), and 159 reaction energies to 0.012 eV (1%). A finer k-mesh moved such values by under 0.01 eV on average (under 1%), and by 0.17 eV at most.", "Energies are electronic ones, extrapolated to no smearing, with no zero-point, thermal or entropy terms and no spin–orbit coupling. They hold for this slab and coverage, and the slab's size wasn't varied for this case."], "reacting_bonds": {"site_and_mechanism": "with only the ligand brought to an Al atom bonded to nine Al", "bonds_to_break": ["Hf65–Cl67"], "pairs_that_the_search_drew_together": ["Cl67–Al51"]}, "outcome": "One saddle was found on the path.", "values": [{"quantity": "barrier", "definition": "The energy of the saddle less that of the path's start.", "eV": {"r²SCAN+rVV10": 0.38, "rev-vdW-DF2": 0.32, "RPBE": 0.21}, "agreement": "The slab's 2 methods with dispersion span 0.06 eV, or 16% of r²SCAN+rVV10's value.", "zero_point_term_to_add_eV": {"r²SCAN+rVV10": -0.01}}, {"quantity": "saddle's energy from the gas", "definition": "The energy of the saddle less that of the reactants apart. It's negative where the saddle lies below the gas's level.", "eV": {"r²SCAN+rVV10": -0.5, "rev-vdW-DF2": -0.55, "RPBE": 0.52}, "agreement": "The slab's 2 methods with dispersion agree on the sign, and span 0.05 eV, or 10% of r²SCAN+rVV10's value. RPBE, without dispersion, has the opposite sign to r²SCAN+rVV10.", "zero_point_term_to_add_eV": {"r²SCAN+rVV10": 0.0}}, {"quantity": "reverse barrier", "definition": "The energy of the saddle less that of the path's end.", "eV": {"r²SCAN+rVV10": 0.06, "rev-vdW-DF2": 0.07, "RPBE": 0.09}, "agreement": "The slab's 2 methods with dispersion span 0.01 eV.", "zero_point_term_to_add_eV": {"r²SCAN+rVV10": 0.0}}, {"quantity": "largest rise", "definition": "Each method's own largest rise from one state to a later one, between the reactants and the products, among the states that it calculated. In r²SCAN+rVV10 it's from the path's start to the saddle.", "eV": {"r²SCAN+rVV10": 0.38, "rev-vdW-DF2": 0.32, "RPBE": 0.52}, "agreement": "The slab's 2 methods with dispersion span 0.06 eV, or 16% of r²SCAN+rVV10's value.", "zero_point_term_to_add_eV": {"r²SCAN+rVV10": -0.01}}, {"quantity": "adsorption energy", "definition": "The energy of the path's start less that of the reactants apart. It's negative where the gas binds, before it reacts. Only places near the reacting sites were searched.", "eV": {"r²SCAN+rVV10": -0.88, "rev-vdW-DF2": -0.87, "RPBE": 0.31}, "agreement": "The slab's 2 methods with dispersion agree on the sign, and span 0.01 eV, or 1% of r²SCAN+rVV10's value. RPBE, without dispersion, has the opposite sign to r²SCAN+rVV10.", "zero_point_term_to_add_eV": {"r²SCAN+rVV10": 0.0}}, {"quantity": "reaction energy", "definition": "The energy of the path's end less that of the reactants apart. It's negative where the step releases energy. The product is the minimum in which this path ends, and may not be the lowest.", "eV": {"r²SCAN+rVV10": -0.56, "rev-vdW-DF2": -0.62, "RPBE": 0.43}, "agreement": "The slab's 2 methods with dispersion agree on the sign, and span 0.06 eV, or 11% of r²SCAN+rVV10's value. RPBE, without dispersion, has the opposite sign to r²SCAN+rVV10.", "zero_point_term_to_add_eV": {"r²SCAN+rVV10": 0.0}}], "rate_constants": {"about": "log₁₀ of rates in s⁻¹ over one saddle at one site, by harmonic transition-state theory. Each takes its method's energies, and r²SCAN+rVV10's quantum vibrations of the atoms that the zero-point terms cover, with those under 50 cm⁻¹ raised to that. The spread is that of the methods with dispersion. It isn't the whole error, since tunnelling, other paths, anharmonic motion and the other atoms' entropy are left out. None is given where a barrier is too low for the theory, or from a molecule that the method binds by under 3kT. They haven't been checked against measurements, and aren't rates of growth or etching.", "tables": [{"of": "From the path's start over the saddle. The molecule can desorb instead, so this doesn't rank gases by how readily they react.", "rates": [{"celsius": 100, "log10_per_second": {"r²SCAN+rVV10": 7.8, "rev-vdW-DF2": 8.7, "RPBE": null}, "spread_in_decades": 0.9}, {"celsius": 200, "log10_per_second": {"r²SCAN+rVV10": 8.9, "rev-vdW-DF2": 9.6, "RPBE": null}, "spread_in_decades": 0.7}, {"celsius": 300, "log10_per_second": {"r²SCAN+rVV10": 9.6, "rev-vdW-DF2": 10.2, "RPBE": null}, "spread_in_decades": 0.6}, {"celsius": 400, "log10_per_second": {"r²SCAN+rVV10": 10.1, "rev-vdW-DF2": 10.6, "RPBE": null}, "spread_in_decades": 0.5}]}, {"of": "Backwards from the path's end over the saddle.", "rates": [{"celsius": 100, "log10_per_second": {"r²SCAN+rVV10": 11.2, "rev-vdW-DF2": 11.1, "RPBE": 10.8}, "spread_in_decades": 0.1}, {"celsius": 200, "log10_per_second": {"r²SCAN+rVV10": 11.3, "rev-vdW-DF2": 11.3, "RPBE": 11.0}, "spread_in_decades": 0.0}, {"celsius": 300, "log10_per_second": {"r²SCAN+rVV10": 11.4, "rev-vdW-DF2": 11.4, "RPBE": 11.2}, "spread_in_decades": 0.0}, {"celsius": 400, "log10_per_second": {"r²SCAN+rVV10": 11.5, "rev-vdW-DF2": 11.5, "RPBE": 11.3}, "spread_in_decades": 0.0}]}]}, "notes": ["A separate search over sites and conformers found no product of this equation alone that lies more than 0.05 eV below this path's.", "In the potential, 1 of the 32 paths that were found reached the product with no saddle."], "states": {"about": "All of these are r²SCAN+rVV10's, unless a key names another method. An atom's number is its place in the cell, and a bonded neighbour is any atom within about 1.3 times the sum of the covalent radii, which at a saddle can be a mere contact. Energies count from the surface before the step, with any arriving gas far away. An imaginary wavenumber is from DFT's curvature along a direction that the optimiser's model gave, so its size is a lower limit. Bader's charges are left out where their basins were doubtful, and on a slab with covalent bonds between like atoms, where their signs can mislead. Löwdin's are on another scale, and are too positive by the electrons that their orbitals miss, as their mean shows. Where a molecule has no bound empty level, its LUMO is a state of its box. The dipole is the whole cell's, and is positive where its positive end is on top.", "in_order": [{"state": "the surface before the step", "is": "a minimum", "bonded_neighbours_Å": {"Al51": "9 Al at 2.82 to 2.83"}, "loewdin_charges_e": {"Al51": 0.05, "mean of all atoms": 0.05}, "work_function_eV": 4.14, "dipole_e_Å": 0.0}, {"state": "the arriving gas", "is": "a molecule of HfCl₄", "lengths_Å": {"Hf65–Cl67": 2.3}, "bonded_neighbours_Å": {"Hf65": "Cl69 2.30, Cl66 2.30, Cl68 2.30, Cl67 2.30", "Cl67": "Hf65 2.30"}, "bader_charges_e": {"Hf65": 2.39, "Cl67": -0.6}, "loewdin_charges_e": {"Hf65": 1.18, "Cl67": -0.25, "mean of all atoms": 0.04}, "homo_lumo_gap_eV": {"r²SCAN+rVV10": 5.88}}, {"state": "the path's start", "is": "a minimum", "energy_eV": -0.88, "lengths_Å": {"Hf65–Cl67": 2.53, "Cl67–Al51": 2.39}, "bonded_neighbours_Å": {"Al51": "Cl67 2.39, 9 Al at 2.83 to 3.03, Hf65 3.25", "Hf65": "Cl69 2.35, Cl68 2.35, Cl67 2.53, Cl66 2.54, Al62 2.92, Al50 2.92, Al51 3.25, Al61 3.32", "Cl67": "Al51 2.39, Hf65 2.53"}, "loewdin_charges_e": {"Al51": 0.17, "Hf65": 0.98, "Cl67": -0.2, "mean of all atoms": 0.05}, "work_function_eV": 4.95, "dipole_e_Å": -0.53, "other_bonds_since_the_reactants": "Al50–Hf65, Al51–Hf65, Al61–Hf65, Al61–Cl66 and Al62–Hf65 formed"}, {"state": "the saddle", "is": "a saddle", "energy_eV": -0.5, "lengths_Å": {"Hf65–Cl67": 3.76, "Cl67–Al51": 2.19}, "imaginary_wavenumber_per_cm": 15, "bonded_neighbours_Å": {"Al51": "Cl67 2.19, 9 Al at 2.84 to 3.08", "Hf65": "Cl69 2.33, Cl68 2.33, Cl66 2.34, Al61 2.93, Al50 2.96, Al62 3.24", "Cl67": "Al51 2.19"}, "loewdin_charges_e": {"Al51": 0.25, "Hf65": 0.99, "Cl67": -0.3, "mean of all atoms": 0.05}, "work_function_eV": 5.1, "dipole_e_Å": -0.61, "other_bonds_since_the_reactants": "Al50–Hf65, Al61–Hf65 and Al62–Hf65 formed"}, {"state": "the path's end", "is": "a minimum", "energy_eV": -0.56, "lengths_Å": {"Hf65–Cl67": 4.46, "Cl67–Al51": 2.18}, "bonded_neighbours_Å": {"Al51": "Cl67 2.18, 9 Al at 2.85 to 3.09", "Hf65": "Cl68 2.33, Cl69 2.33, Cl66 2.34, Al49 2.97, Al61 2.98, Al50 3.02", "Cl67": "Al51 2.18"}, "loewdin_charges_e": {"Al51": 0.26, "Hf65": 0.98, "Cl67": -0.3, "mean of all atoms": 0.05}, "work_function_eV": 5.12, "dipole_e_Å": -0.62, "other_bonds_since_the_reactants": "Al49–Hf65, Al50–Hf65 and Al61–Hf65 formed"}]}, "structures": {"about": "Positions in Å of the reacting groups and the atoms that hold them, with the vacuum along +z. The slab is periodic in its plane, so two bonded atoms may be printed a cell apart. The minima and saddles are r²SCAN+rVV10's.", "the path's start": "Al49 5.66 -3.26 12.86; Al50 4.27 -0.80 12.84; Al51 2.82 1.61 13.15; Al61 2.82 -3.22 13.16; Al62 1.37 -0.80 12.84; Hf65 2.82 -0.75 15.38; Cl66 2.81 -3.29 15.53; Cl67 2.82 1.78 15.54; Cl68 0.75 -0.75 16.49; Cl69 4.89 -0.76 16.49", "the saddle": "Al49 5.61 -3.23 12.92; Al50 4.26 -0.79 12.86; Al51 2.82 1.64 13.22; Al61 2.80 -3.30 12.85; Al62 1.42 -0.84 12.93; Hf65 3.23 -1.93 15.40; Cl66 3.43 -4.12 16.18; Cl67 2.85 1.82 15.41; Cl68 1.18 -1.26 16.30; Cl69 5.08 -0.90 16.37", "the path's end": "Al49 5.67 -3.26 12.86; Al50 4.23 -0.82 12.86; Al51 2.82 1.63 13.24; Al61 2.81 -3.27 12.88; Al62 1.38 -0.81 12.86; Hf65 4.26 -2.50 15.37; Cl66 5.01 -4.54 16.22; Cl67 2.78 1.70 15.42; Cl68 2.14 -2.19 16.28; Cl69 5.68 -0.88 16.25"}, "run_times": ["search for the step's paths with the learned potential PET-MAD and D3(BJ) (69 atoms): 2,680 s on 16 vCPUs (Intel Xeon).", "first guesses at the step's saddles with the learned potential PET-MAD and D3(BJ) (69 atoms): 274 s on 16 vCPUs (Intel Xeon).", "searches for saddles and their ends with a learned potential, and not DFT, 3 runs (69 atoms): 21 to 216 s each on one shared H100.", "turning groups about their bonds, with no energies: 1 s on 4 vCPUs (AMD EPYC).", "relaxations with a learned potential, and not DFT, 2 runs (69 atoms): 11 to 35 s each on one shared H100.", "checks of the proposed structures with the learned potential PET-MAD and D3(BJ), 2 runs (69 atoms): 19 to 71 s each on 8 vCPUs (AMD EPYC).", "r²SCAN+rVV10 relaxation in our DFT code, with the learned potential PET-MAD choosing the steps, 9 runs (64 to 69 atoms): 28 to 350 s each on 16 vCPUs (AMD EPYC, Intel Xeon).", "r²SCAN+rVV10 single point in our DFT code, with a search for lower electronic states, 12 runs (64 to 69 atoms): 159 to 385 s each on 16 vCPUs (AMD EPYC, AMD EPYC 9755, Intel Xeon, Intel Xeon 6975P-C).", "r²SCAN+rVV10 relaxation of a molecule in our DFT code, with the learned potential PET-MAD choosing the steps (5 atoms): 16 s on 8 vCPUs (AMD EPYC).", "r²SCAN+rVV10 single point of a molecule in our DFT code, with a search for lower electronic states (5 atoms): 28 s on 8 vCPUs (AMD EPYC).", "r²SCAN+rVV10 search for saddles and their ends in our DFT code, with the learned potential PET-MAD choosing the steps (69 atoms): 1,512 s on 16 vCPUs (AMD EPYC).", "search for the lowest product with the learned potential PET-MAD and D3(BJ) (69 atoms): 269 s on 16 vCPUs (AMD EPYC).", "rev-vdW-DF2 single point of a molecule in our DFT code, with a search for lower electronic states (5 atoms): 20 s on 8 vCPUs (AMD EPYC).", "RPBE single point of a molecule in our DFT code, with a search for lower electronic states (5 atoms): 10 s on 8 vCPUs (AMD EPYC).", "rev-vdW-DF2 single point in our DFT code, with a search for lower electronic states (64 atoms): 114 s on 16 vCPUs (AMD EPYC).", "RPBE single point in our DFT code, with a search for lower electronic states (64 atoms): 111 s on 16 vCPUs (Intel Xeon).", "rev-vdW-DF2 single points on 3 structures in our DFT code, with a search for lower electronic states (69 atoms): 309 s on 16 vCPUs (AMD EPYC).", "RPBE single points on 3 structures in our DFT code, with a search for lower electronic states (69 atoms): 375 s on 16 vCPUs (AMD EPYC).", "r²SCAN+rVV10 force constants by finite differences in our DFT code, 4 runs (64 to 69 atoms): 80 to 849 s each on 16 vCPUs (AMD EPYC, Intel Xeon 6975P-C).", "r²SCAN+rVV10 force constants by finite differences in our DFT code (5 atoms): 83 s on 8 vCPUs (AMD EPYC)."]}